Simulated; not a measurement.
{"formula": "CaLaAl3O7", "space_group": "Cmm2", "property": "band gap under pressure", "method": {"name": "r²SCAN, from cells of slightly less and more volume with the shape and atoms relaxed, at 0 K", "program": "dft", "known_error": "In our tests of r²SCAN on nine mostly stiff crystals without moments, the gap's dE/d ln V was on average 1.0 eV from the measured one and its dE/dP 7 meV per GPa, though a soft crystal's error per GPa can be many times that."}, "notes": ["The remaining notes are on the crystal's structure and ground state.", "The gap in r²SCAN is typically 20 to 30% too narrow, by our tests."], "values": {"gap_slope_with_pressure_meV_per_GPa": 25.2, "gap_slope_with_log_volume_eV": -3.0, "least_direct_gap_slope_with_log_volume_eV": -3.07, "hydrostatic_bulk_modulus_GPa": 119}, "structure": {"cell": {"a": 10.894, "b": 11.169, "c": 5.151}, "sites": [["Ca", "4d", 0.1588, 0, 0], ["La", "4e", 0, 0.3353, 0.0237], ["Al", "4c", 0.25, 0.25, 0.5251], ["Al", "4d", 0.3523, 0, 0.5559], ["Al", "4e", 0, 0.1396, 0.4767], ["O", "2a", 0, 0, 0.3288], ["O", "2b", 0, 0.5, 0.6917], ["O", "4d", 0.3586, 0, 0.2191], ["O", "4e", 0, 0.1406, 0.813], ["O", "8f", 0.1238, 0.2151, 0.3284], ["O", "8f", 0.2126, 0.3755, 0.7154]], "relaxed_in": "r²SCAN", "starting_structure": "a calculated one from the Alexandria database"}, "ground_state": {"method": "r²SCAN", "program": "dft", "energy_above_hull_meV_per_atom": 13, "band_gap_eV": 5.06, "magnetic_order": "none"}, "notes_on_the_results": {"notes": ["With 2% less and more volume (steps of 0.02 in ln V), and the shape and atoms relaxed, the pressure changes by +2.49 and −2.29 GPa, which is a bulk modulus of 119 GPa. Each 1% of volume changes a by 0.36%, b by 0.26% and c by 0.37%.", "The r²SCAN gap changes by +58 meV when squeezed and by −62 meV when stretched, so dE/d ln V is −3.00 eV and dE/dP is 25.2 meV per GPa.", "The least direct gap changes by +59 meV when squeezed and by −63 meV when stretched, so its dE/d ln V is −3.07 eV and its dE/dP is 25.7 meV per GPa."]}, "run_times": {"this_property": ["r²SCAN relaxation in a fixed cell, 6 runs (24 atoms, 128 k-points): from 19 s (2 steps) to 36 s (5 steps) on 16 vCPUs (AMD EPYC), summing to 2.8 min.", "r²SCAN single point with band energies (24 atoms, 32 k-points, bands at 19 k-points): 27 s on 4 vCPUs (AMD EPYC).", "r²SCAN single point with band energies, 2 runs (24 atoms, 32 k-points, bands at 38 k-points): 11 s each on 16 vCPUs (AMD EPYC).", "Together these used 53 vCPU-minutes."]}}